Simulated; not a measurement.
{"formula": "FeIr4Al5", "space_group": "P4/mmm", "property": "magnetic ground state among collinear orders", "method": {"name": "r²SCAN", "program": "dft", "known_error": "On metals of V to Ni other than oxides and halides in our tests, it told rightly whether a magnet has a net moment or is an antiferromagnet in 82 of 96, made strong magnets' net moments 14% too large on average, and gave moments to 13 of 22 that have no magnetic order. Its competing phases and elements may have used any of our builds. Put on one zero, their energies agreed within 0.13 meV per atom in nine of ten, but about one magnetic run in fifty ended in another state."}, "notes": ["The values leave out spin–orbit coupling.", "r²SCAN puts the magnetic metals Cr, Fe and Co too low in energy beside many of their compounds, so one that has been made can seem unstable, most of all where that element is among its competing phases."], "values": {"magnetic_order": "none", "kind_of_order_is_decided_in_this_method": true, "net_moment_μB_per_formula_unit": 0.0}, "structure": {"cell": {"a": 2.96, "c": 14.834}, "sites": [["Fe", "1a", 0, 0, 0], ["Ir", "2g", 0, 0, 0.195], ["Ir", "2g", 0, 0, 0.3985], ["Al", "1d", 0.5, 0.5, 0.5], ["Al", "2h", 0.5, 0.5, 0.0886], ["Al", "2h", 0.5, 0.5, 0.2944]], "relaxed_in": "r²SCAN", "starting_structure": "a calculated one from the Alexandria database"}, "ground_state": {"method": "r²SCAN", "program": "dft", "energy_above_hull_meV_per_atom": 21}, "notes_on_the_results": {"notes": ["This is the lowest state found from 12 collinear starts. With the two compared states relaxed and with the full k-points, this state lies 133 meV per Fe below parallel spins. Of the final runs with clear moments, the lowest is antiferromagnetic, with moments of up to 2.1 μB, and lies 73 meV per Fe above the ground state."]}}